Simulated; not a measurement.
{"formula": "Ba2InSe4", "space_group": "P2_1/m", "property": "electric field gradients and quadrupole couplings", "method": {"name": "r²SCAN+rVV10", "program": "dft", "known_error": "In our tests on 74 crystals, 83 quadrupole couplings of various elements lay typically 10% from the measured ones, and within 25% four times in five, though small ones can be far off."}, "notes": ["The gradients are for atoms at rest. Vzz is the tensor's principal value of largest size. A coupling is the size of eQVzz/h, for the isotope's tabulated quadrupole moment Q (Stone, IAEA, INDC(NDS)-0833, 2021). A site's number counts its element's sites in the structure's order.", "Spin–orbit coupling is left out, which can move the gradients at and beside In. In our tests it moved some heavy elements' by next to nothing, and Bi's in Bi₂Se₃ by over half."], "values": {"sites": {"Ba1": {"Vzz_1e21_V_per_m2": -4.68, "asymmetry": 0.35, "isotope": "137Ba", "quadrupole_coupling_size_MHz": 26.7, "highest_NQR_line_MHz": 13.6}, "Ba2": {"Vzz_1e21_V_per_m2": 2.54, "asymmetry": 0.78, "isotope": "137Ba", "quadrupole_coupling_size_MHz": 14.5, "highest_NQR_line_MHz": 7.95}, "In": {"Vzz_1e21_V_per_m2": 11.2, "asymmetry": 0.35, "Vzz_axis": "along b", "isotope": "115In", "quadrupole_coupling_size_MHz": 210, "highest_NQR_line_MHz": 34.6}, "Se1": {"Vzz_1e21_V_per_m2": 26.1, "asymmetry": 0.06}, "Se2": {"Vzz_1e21_V_per_m2": 25.8, "asymmetry": 0.13}, "Se3": {"Vzz_1e21_V_per_m2": 33.3, "asymmetry": 0.56}}}, "structure": {"cell": {"a": 7.746, "b": 6.269, "c": 9.426, "beta": 107.98}, "sites": [["Ba", "2e", 0.2268, 0.25, 0.4371], ["Ba", "2e", 0.2612, 0.25, 0.9352], ["In", "2e", 0.7626, 0.25, 0.8144], ["Se", "2e", 0.9194, 0.25, 0.0938], ["Se", "2e", 0.9277, 0.25, 0.619], ["Se", "4f", 0.4917, 0.5201, 0.7388]], "relaxed_in": "r²SCAN+rVV10", "starting_structure": "a calculated one from the Alexandria database"}, "ground_state": {"method": "r²SCAN+rVV10", "program": "dft", "energy_above_hull_meV_per_atom": 45, "magnetic_order": "none"}, "notes_on_the_results": {"notes": ["By Löwdin's projections, In's p orbital along the axis of Vzz holds 0.53 electrons, and the two across it 0.59 each on average. These counts move charge from anions to cations, so they compare only between sites with like neighbours, and to about 0.03 electron. In our tests an imbalance of under 0.2 electron followed the gradient poorly.", "At Ba1, Ba2, Se1, Se2 and Se3, a coarser mesh of k-points may change the gradient by up to a quarter, or by 0.04 × 10²¹ V/m² where it is small.", "The remaining notes are on the crystal's structure and ground state.", "Another structure of this formula, one built by analogy with a form of Ba₂InS₄, in space group P-1, lies 43 meV per atom below the crystal."]}, "run_times": {"this_property": ["r²SCAN+rVV10 single point with electric field gradients, 2 runs (14 atoms): 21 s (200 k-points) and 27 s (420 k-points) on 16 vCPUs (AMD EPYC).", "r²SCAN+rVV10 single point (14 atoms, 200 k-points): 31 s on 16 vCPUs (AMD EPYC).", "Together these used 21 vCPU-minutes."]}}